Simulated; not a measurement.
{"formula": "NiIr3", "space_group": "R-3m", "property": "relaxed structure and formation energy", "method": {"name": "r²SCAN", "program": "dft", "known_error": "On magnetic metals in our tests, it missed measured formation enthalpies by 0.08 eV per atom and volumes by 2% on average. Its competing phases and elements may have used one too. Put on one zero, their energies agreed within 0.13 meV per atom in nine of ten, but about one magnetic run in fifty ended in another state."}, "notes": ["A learned potential took the relaxation's first steps, and DFT finished it. No distortion of lower symmetry was looked for, except any that an order of spins or orbitals brings, so the crystal may be unstable against one.", "The values with spin–orbit coupling rest on a further run, with no atom moved and the spins started along c. All the others leave it out.", "The hull is built from a list of measured and predicted phases of these elements, in the same method. Most of those were relaxed by a learned potential and then loosely by DFT, which in a few left the potential's cell as it was.", "In our tests the cohesive energies of 22 transition metals missed by 0.4 eV per atom on average, and a compound carries its elements' errors in proportion.", "The states at the Fermi level are averaged over about 0.1 eV.", "A label such as Ir1 counts that element's sites, in the structure's order.", "The formation energy is relative to ferromagnetic fcc Ni and fcc Ir.", "r²SCAN can give a metal moments that are too large, or that the real one lacks, and can choose the wrong order."], "caution": "Some of these results are doubtful; see the notes after them.", "structure": {"cell": {"a": 2.693, "c": 25.709}, "sites": [["Ni", "3a", 0, 0, 0], ["Ir", "3b", 0, 0, 0.5], ["Ir", "6c", 0, 0, 0.2533]], "relaxed_in": "r²SCAN", "before_relaxation": {"source": "a calculated one from the Alexandria database", "space_group": "R-3m", "cell": {"a": 2.714, "c": 25.925}, "sites": [["Ni", "3a", 0, 0, 0], ["Ir", "3b", 0, 0, 0.5], ["Ir", "6c", 0, 0, 0.2531]]}}, "values": {"formation_energy_eV_per_atom": 0.022, "energy_above_hull_meV_per_atom": 32, "cohesive_energy_eV_per_atom": 6.48, "band_gap_eV": 0.0, "states_at_fermi_level_per_eV_per_atom": 0.99, "unenhanced_sommerfeld_coefficient_mJ_per_K2_per_mol_of_atoms": 2.33, "density_g_per_cm3": 19.61, "volume_Å3_per_atom": 13.45, "magnetic_order": "ferromagnetic", "kind_of_order_is_decided_in_this_method": false, "net_moment_μB_per_formula_unit": 0.75, "formation_energy_with_spin_orbit_eV_per_atom": 0.015, "band_gap_with_spin_orbit_eV": 0.0, "states_at_fermi_level_with_spin_orbit_per_eV_per_atom": 1.02, "dimensions_of_bonding": 3, "is_polar": false, "nearest_neighbours_Å": {"Ni–Ir": 2.58, "Ir–Ir": 2.69}, "neighbours": {"Ni": "6 Ir at 2.58 Å and 6 Ni at 2.69 Å [cuboctahedron]", "Ir1": "12 Ir (6 at 2.69 and 6 at 2.72 Å) [cuboctahedron]", "Ir2": "3 Ni at 2.58 Å and 9 Ir (6 at 2.69 and 3 at 2.72 Å) [cuboctahedron]"}, "lowest_mixture_of_other_formulas": [{"formula": "NiIr", "space_group": "I4_1/amd", "share_of_atoms": 0.5, "formation_energy_eV_per_atom": -0.021, "structure_is_from": "Alexandria"}, {"formula": "Ir", "share_of_atoms": 0.5}], "energy_above_that_mixture_meV_per_atom": 32}, "notes_on_the_results": {"notes": ["Another structure of this formula, one from the Materials Project in space group I4/mmm, lies 14 meV per atom below the crystal. That structure has a formation energy of 0.008 eV per atom and 13.4 Å³ per atom, and is listed with 4 atoms in its primitive cell. On its own mesh of k-points, that structure's gap is zero in r²SCAN.", "The magnetic order is undecided, since the lowest states are too close to rank with confidence."]}, "run_times": {"relaxation_and_ground_state": ["The learned potential PET-OMat, first guess at the structure, which DFT may not use (4 atoms): 10 s on 4 vCPUs (AMD EPYC).", "r²SCAN single point, 6 runs: from 6 s (4 atoms, 1,024 k-points, light settings) to 17 s (8 atoms, 512 k-points, spin-polarised, light settings) on 4 vCPUs (AMD EPYC), summing to 69 s.", "r²SCAN single point, 4 runs (spin-polarised): from 11 s (8 atoms, 512 k-points, light settings) to 36 s (16 atoms, 400 k-points, light settings) on 16 vCPUs (AMD EPYC), summing to 96 s.", "r²SCAN relaxation (4 atoms, 784 k-points, spin-polarised, 5 steps): 19 s on 4 vCPUs (AMD EPYC).", "r²SCAN relaxation, 3 runs (spin-polarised): from 23 s (4 atoms, 4,563 k-points, 5 steps) to 32 s (8 atoms, 2,700 k-points, 4 steps) on 16 vCPUs (AMD EPYC), summing to 78 s.", "r²SCAN single point, 2 runs (spin-polarised, light settings): 16 s (8 atoms, 484 k-points) and 29 s (16 atoms, 256 k-points) on 16 vCPUs (AMD EPYC).", "r²SCAN single point with band energies (4 atoms, 5,400 k-points, bands at 438 k-points, spin-polarised): 25 s on 16 vCPUs (AMD EPYC).", "r²SCAN single point with density of states (4 atoms, 2,646 k-points, spin-polarised): 13 s on 16 vCPUs (AMD EPYC).", "r²SCAN+SOC single point with density of states (4 atoms, 2,646 k-points): 77 s on 16 vCPUs (AMD EPYC).", "Together these used 96 vCPU-minutes."]}}